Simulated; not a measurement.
{"formula": "K2MgHgF6", "space_group": "Fm-3m", "property": "spin–orbit splittings at the band edges", "method": {"name": "r²SCAN with spin–orbit coupling", "program": "our DFT code", "known_error": "In our tests on 11 semiconductors with no atom heavier than tellurium, r²SCAN's split-off energies were typically 5% under the measured ones (in Carrier and Wei, arXiv:cond-mat/0403409), while its gaps are usually too narrow, and its spin splittings have had only one test against measurement (Sakano et al., arXiv:1205.3005)."}, "notes": ["The bands, and so the gap, were made self-consistent with spin–orbit coupling, with no atom moved.", "The crystal has an inversion, which with time reversal keeps every level twofold, so no band's spins are split.", "Coordinates of k are in the reciprocal axes of the conventional cell.", "The remaining notes are on the crystal's structure and ground state.", "The gap of a halide in r²SCAN is typically 25 to 35% too narrow, by our tests.", "With spin–orbit coupling a gap in r²SCAN is usually too narrow, so it needn't be nearer the real one than the gap without."], "values": {"r²SCAN_gap_without_the_coupling_eV": 3.78, "r²SCAN_gap_with_the_coupling_eV": 3.66, "valence_top_at": "near k = (0.83, 0, 0)", "conduction_bottom_at": "Γ", "valence_spin_splitting_meV": 0, "valence_spin_splitting_coefficient_α_eV_Å": 0, "conduction_spin_splitting_meV": 0, "conduction_spin_splitting_coefficient_α_eV_Å": 0}, "structure": {"cell": {"a": 8.477}, "sites": [["K", "8c", 0.25, 0.25, 0.25], ["Mg", "4a", 0, 0, 0], ["Hg", "4b", 0.5, 0.5, 0.5], ["F", "24e", 0.2323, 0, 0]], "relaxed_in": "r²SCAN", "starting_structure": "a calculated one from the Alexandria database"}, "ground_state": {"method": "r²SCAN", "program": "our DFT code", "energy_above_hull_meV_per_atom": 29, "magnetic_order": "none"}, "repeats": [{"of": "a study of the band edges with spin–orbit coupling", "report": ["VASP calculated the crystal again in r²SCAN with spin–orbit coupling, self-consistently and with no atom moved. VASP's levels were taken at the k-points of our DFT code's edges. The bands without the coupling are our DFT code's.", "Band gap with the coupling: 3.66 eV, indirect, from a point near k = (0.83, 0, 0) to Γ. At the conduction edge's k-point the direct gap is only 5.2 meV wider. Here k is in the reciprocal axes of the conventional cell.", "Without the coupling, neither edge is a threefold level that lies clear of the other bands, so no split-off energy is given.", "The crystal has an inversion, which with time reversal keeps every level twofold, so no band's spins are split."]}], "notes_on_the_results": {"notes": ["Without the coupling, neither edge is a threefold level that lies clear of the other bands, so no split-off energy is given."]}, "run_times": {"this_property": ["Our DFT code, r²SCAN+SOC single point with band energies (10 atoms, 4×4×4 k-mesh, with a search for the band edges over many further k-points): 7 s on 16 vCPUs (Intel Xeon)."]}}